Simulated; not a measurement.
{"formula": "C4H8Br4O2Sn", "space_group": "Pbcn", "property": "spin–orbit splittings at the band edges", "method": {"name": "r²SCAN with spin–orbit coupling", "program": "dft", "known_error": "In our tests on 11 semiconductors with no atom heavier than tellurium, r²SCAN's split-off energies were typically 5% under the measured ones (in Carrier and Wei, arXiv:cond-mat/0403409), while its gaps are usually too narrow, and its spin splittings have had only one test against measurement (Sakano et al., arXiv:1205.3005)."}, "notes": ["The bands, and so the gap, were made self-consistent with spin–orbit coupling, with no atom moved.", "The crystal has an inversion, which with time reversal keeps every level twofold, so no band's spins are split.", "Coordinates of k are in the reciprocal axes of the conventional cell.", "The remaining notes are on the crystal's structure and ground state.", "The gap in r²SCAN+rVV10 is typically 20 to 30% too narrow, by our tests."], "structure": {"cell": {"a": 8.709, "b": 11.193, "c": 11.068}, "sites": [["Sn", "4c", 0, 0.2138, 0.25], ["H", "8d", 0.0212, 0.1223, 0.6244], ["H", "8d", 0.1487, 0.0477, 0.8237], ["H", "8d", 0.1921, 0.1528, 0.0203], ["H", "8d", 0.22, 0.0044, 0.5332], ["C", "8d", 0.0612, 0.0506, 0.8939], ["C", "8d", 0.1362, 0.0661, 0.0153], ["O", "8d", 0.0201, 0.0622, 0.1093], ["Br", "8d", 0.0155, 0.3608, 0.0768], ["Br", "8d", 0.213, 0.3234, 0.7714]], "relaxed_in": "r²SCAN+rVV10", "starting_structure": "a measured one from the Crystallography Open Database"}, "values": {"r²SCAN_gap_without_the_coupling_eV": 2.49, "r²SCAN_gap_with_the_coupling_eV": 2.44, "valence_top_at": "zone-boundary point k = (0.5, 0.5, 0)", "conduction_bottom_at": "Γ", "valence_spin_splitting_meV": 0, "valence_spin_splitting_coefficient_α_eV_Å": 0, "conduction_spin_splitting_meV": 0, "conduction_spin_splitting_coefficient_α_eV_Å": 0}, "ground_state": {"method": "r²SCAN+rVV10", "program": "dft", "energy_above_hull_meV_per_atom": 145, "magnetic_order": "none"}, "notes_on_the_results": {"notes": ["Without the coupling, neither edge is a threefold level that lies clear of the other bands, so no split-off energy is given."]}, "run_times": {"this_property": ["r²SCAN single point, 2 runs (76 atoms): 10 s (12 k-points) and 20 s (54 k-points) on 16 vCPUs (AMD EPYC).", "r²SCAN single point with band energies, 2 runs (76 atoms, 12 k-points): 29 s (bands at 18 k-points) and 43 s (bands at 47 k-points) on 16 vCPUs (AMD EPYC).", "r²SCAN+SOC single point with band energies (76 atoms, 12 k-points, with a search for the band edges over many further k-points): 62 s on 16 vCPUs (AMD EPYC).", "Together these used 44 vCPU-minutes."]}}